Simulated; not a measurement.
{"formula": "Bi2CuO4", "space_group": "P4/ncc", "property": "relaxed structure and formation energy", "method": {"name": "r²SCAN", "program": "dft", "known_error": "On oxides and halides in our tests, it missed measured formation enthalpies by 0.07 eV per atom and volumes by 1% on average. Its competing phases and elements may have used one too. Put on one zero, their energies agreed within 0.13 meV per atom in nine of ten, but about one magnetic run in fifty ended in another state."}, "notes": ["A learned potential took the relaxation's first steps, and DFT finished it. No distortion of lower symmetry was looked for, except any that an order of spins or orbitals brings, so the crystal may be unstable against one.", "The values with spin–orbit coupling rest on a further run, with no atom moved and the spins started along c. All the others leave it out. In our tests on four compounds of Pb, formation energies lay 0.12 eV per atom below measured enthalpies on average without the coupling, and 0.03 below with it.", "The hull is built from a list of measured and predicted phases of these elements, in the same method. Most of those were relaxed by a learned potential and then loosely by DFT, which in a few left the potential's cell as it was.", "In our tests the cohesive energies of 22 transition metals missed by 0.4 eV per atom on average, and a compound carries its elements' errors in proportion.", "Without spin–orbit coupling, which lowers free atoms of Tl, Pb, Bi and Po, the cohesive energy is too high.", "The formation energy is relative to rhombohedral Bi, fcc Cu and O₂ molecules.", "r²SCAN binds monovalent Cu in oxides too weakly against divalent Cu and the metal, by about 0.1 eV for each Cu atom in our test against measurement. So it makes Cu₂O unstable against CuO and Cu, though the real one is stable.", "r²SCAN can choose the wrong magnetic order, or give one to a crystal that really has none."], "caution": "Some of these results are doubtful; see the notes after them.", "structure": {"origin_choice": 2, "cell": {"a": 8.497, "c": 5.849}, "sites": [["Bi", "8f", 0.0815, 0.9185, 0.25], ["Cu", "4c", 0.25, 0.25, 0.0772], ["O", "16g", 0.0488, 0.1439, 0.0895]], "relaxed_in": "r²SCAN", "before_relaxation": {"source": "a measured one from the Crystallography Open Database", "space_group": "P4/ncc", "origin_choice": 2, "cell": {"a": 8.504, "c": 5.82}, "sites": [["Bi", "8f", 0.0814, 0.9186, 0.25], ["Cu", "4c", 0.25, 0.25, 0.077], ["O", "16g", 0.0498, 0.1424, 0.0914]]}}, "values": {"formation_energy_eV_per_atom": -1.163, "energy_above_hull_meV_per_atom": 0, "cohesive_energy_eV_per_atom": 3.99, "band_gap_eV": 1.32, "gap_is_direct": false, "least_direct_gap_eV": 1.43, "density_g_per_cm3": 8.58, "volume_Å3_per_atom": 15.08, "magnetic_order": "antiferromagnetic", "kind_of_order_is_decided_in_this_method": true, "net_moment_μB_per_formula_unit": 0.0, "formation_energy_with_spin_orbit_eV_per_atom": -1.043, "band_gap_with_spin_orbit_eV": 1.28, "dimensions_of_bonding": 3, "is_polar": false, "nearest_neighbours_Å": {"Cu–O": 1.93, "Bi–O": 2.15}, "neighbours": {"Bi": "6 O (2 at 2.15, 2 at 2.33 and 2 at 2.75 Å)", "Cu": "4 O at 1.93 Å and 2 Cu at 2.92 Å [CuO₄ square]", "O": "1 Cu at 1.93 Å and 3 Bi (1 at 2.15, 1 at 2.33 and 1 at 2.75 Å)"}, "shortest_distances_of_other_pairs_Å": {"Bi–Cu": 3.32, "Bi–Bi": 3.52}, "lowest_mixture_of_other_formulas": [{"formula": "Bi2O3", "space_group": "P2_1/c", "share_of_atoms": 0.714, "formation_energy_eV_per_atom": -1.284, "structure_is_from": "the Materials Project"}, {"formula": "CuO", "space_group": "C2/c", "share_of_atoms": 0.286, "formation_energy_eV_per_atom": -0.771, "structure_is_from": "the Materials Project"}], "energy_above_that_mixture_meV_per_atom": -25}, "measured": ["Measured at 290 K: a = 8.504 Å and c = 5.820 Å (Garcia-Munoz et al., Journal of Physics Condensed Matter, 1990; COD 1006031). The relaxed volume is 0.3% larger. In the measured cell, the relaxed fractional coordinates put every atom within 0.02 Å of its measured place.", "The measured optical gap is 1.6 eV, the upper end of a range from 1.55 eV, at an unstated temperature, by surface photovoltage spectroscopy, on films in heterojunctions, taken here to be of the form with space group P4/ncc (Song et al., Chemical Science, 2020).", "The measured magnetic order is antiferromagnetic, with spins stacked ferromagnetically along [001], by neutron diffraction, at low temperature (Yamada et al., Journal of the Physical Society of Japan, 1991).", "The measured ordered moment of its Cu atoms is 0.85 μB, by neutron diffraction (Yamada et al., Journal of the Physical Society of Japan, 1991).", "The measured Néel temperature is 42 K, by neutron diffraction (Yamada et al., Journal of the Physical Society of Japan, 1991).", "The measured direction of the moments is in the basal plane, at 3.5 K, by polarised neutron diffraction, on a single crystal (Zhao et al., arXiv:1703.02069, 2017).", "A real order can be non-collinear, or repeat over a longer distance than any of the few arrangements that are calculated.", "An ordered moment that is measured by neutrons includes the orbital part, and in an antiferromagnet is lowered by zero-point fluctuations of the spins, while a calculated one is the spin within a sphere.", "Measured: band gap 1.75 eV.", "Measured: band gap 1.48 eV.", "Measured: band gap 1.72 eV (JCPDS 84-1969 phase, powder, UV-vis diffuse reflectance).", "Measured: density 8.5 g/cm³ (kusachiite).", "Measured: density 8.56 g/cm³.", "Measured: density 8.64 g/cm³ (kusachiite, X-ray density).", "Measured: volume 15.04 Å³/atom (diffraction).", "Measured: volume 14.96 Å³/atom (75 K, diffraction)."], "notes_on_the_results": {"notes": ["Through its 6 O, Bi shares edges with 2 Bi and 2 Cu, and corners with 8 Bi (Bi–O–Bi 107 to 131°) and 2 Cu. Through its 4 O, Cu shares edges with 4 Bi, and corners with 4 Bi.", "Learned potentials relaxed some other structures of this formula and put them higher, and DFT didn't calculate them. The nearest are in space groups I4cm and I4/mmm, and are estimated to lie about 90 and 90 meV per atom higher.", "The relaxed crystal is itself among the listed phases, one from the Materials Project, and the Materials Project or the COD lists a sample in its space group.", "The band gap is indirect, from X to a point near k = (0.49, 0, 0.38). The least direct gap lies at a point near k = (0.48, 0, 0.23). Here k is in the reciprocal axes of the conventional cell.", "Without a U, the gap in r²SCAN of a compound with moments on an open d shell can be several times too narrow."]}, "run_times": {"relaxation_and_ground_state": ["r²SCAN single point, 3 runs (28 atoms): from 10 s (54 k-points, light settings) to 18 s (24 k-points, spin-polarised) on 4 vCPUs (AMD EPYC), summing to 44 s.", "r²SCAN single point, 17 runs (spin-polarised): from 10 s (28 atoms, 54 k-points, light settings) to 40 s (28 atoms, 90 k-points) on 16 vCPUs (AMD EPYC), summing to 5.7 min.", "r²SCAN relaxation (28 atoms, 54 k-points, spin-polarised, 7 steps): 30 s on 16 vCPUs (AMD EPYC).", "r²SCAN single point with band energies, 4 runs (28 atoms, spin-polarised): from 23 s (16 k-points, bands at 14 k-points) to 76 s (90 k-points, bands at 66 k-points) on 16 vCPUs (AMD EPYC), summing to 3.8 min.", "r²SCAN+SOC single point with band energies (28 atoms, 16 k-points, bands at 14 k-points): 2.7 min on 16 vCPUs (AMD EPYC).", "Together these used 3.4 vCPU-hours."]}}